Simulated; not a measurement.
{"formula": "Zr6Cu5Al", "space_group": "Immm", "property": "magnetic ground state among collinear orders", "method": {"name": "r²SCAN", "program": "our DFT code", "known_error": "On metals with no moment on V to Ni or in an f shell in our tests, it told rightly whether a magnet has a net moment or is an antiferromagnet in 4 of 7, gave moments to 7 of 18 that have no magnetic order, and made weak magnets' moments several times too large. Its competing phases and elements may have used any of our builds. Put on one zero, their energies agreed within 0.13 meV per atom in nine of ten, but about one magnetic run in fifty ended in another state."}, "notes": ["The moments are spins alone, and a site's is that within a sphere whose radius is about 0.4 of its atom's shortest bond.", "A label such as Zr1 counts that element's sites, in the structure's order.", "r²SCAN can give a metal moments that are too large, or that the real one lacks, and can choose the wrong order."], "caution": "Some of these results are doubtful; see the notes after them.", "values": {"magnetic_order": "ferromagnetic", "kind_of_order_is_decided_in_this_method": true, "net_moment_μB_per_formula_unit": 3.54, "magnetisation_T": 0.19, "site_moments_μB": {"Zr1": 0.16, "Zr2": 0.38, "Cu1": 0.05, "Cu2": 0.09, "Cu3": 0.07}, "spin_polarisation_at_fermi_level_percent": -45, "list_of_orders": [{"order": "parallel spins", "energy_meV_per_magnetic_atom": 0}, {"order": "spins opposed in none of the Zr2–Zr2 pairs at 3.18 Å, all at 3.25 Å and all at 3.36 Å (0.3 μB on only 2/3 of the Zr)", "energy_meV_per_magnetic_atom": 21}, {"order": "spins opposed in half of the Zr2–Zr2 pairs at 3.18 Å, none at 3.25 Å and all at 3.36 Å (0.3 μB on only 2/3 of the Zr)", "energy_meV_per_magnetic_atom": 27}, {"order": "spins opposed in half of the Zr2–Zr2 pairs at 3.18 Å, none at 3.25 Å and none at 3.36 Å (0.3 μB on only 2/3 of the Zr)", "energy_meV_per_magnetic_atom": 27}]}, "structure": {"cell": {"a": 4.626, "b": 6.606, "c": 13.908}, "sites": [["Zr", "4g", 0, 0.2401, 0], ["Zr", "8l", 0, 0.2542, 0.3284], ["Cu", "2b", 0, 0.5, 0.5], ["Cu", "4i", 0, 0, 0.1628], ["Cu", "4j", 0.5, 0, 0.3448], ["Al", "2c", 0.5, 0.5, 0]], "relaxed_in": "r²SCAN", "starting_structure": "a calculated one from the Alexandria database"}, "ground_state": {"method": "r²SCAN", "program": "our DFT code", "energy_above_hull_meV_per_atom": 75}, "repeats": [{"of": "relaxation and ground state", "report": ["VASP relaxed Zr₆Cu₅Al again in r²SCAN, from our DFT code's structure but with its own starting spins, with VASP's own PAW files and energies of the elements. Our DFT code's values are in brackets.", "It has space group Immm, with a = 4.629 Å (4.626 Å), b = 6.598 Å (6.606 Å), c = 13.913 Å (13.908 Å), and no atom shifted by more than 0.003 Å within the cell.", "Formation energy: −0.159 eV per atom (−0.159).", "Volume: 17.71 Å³ per atom (17.71).", "Gap: 0.00 eV (0.00).", "Net moment: 3.54 μB per formula unit (3.54).", "Largest site moment: 0.39 μB (0.38).", "Magnetism: ferromagnetic, with a net moment of 3.54 μB per formula unit (μ₀M = 0.194 T). The moments within atomic spheres, whose radii are about 0.4 of each atom's shortest bond and so grow with it, are Zr1 0.16, Zr2 0.39, Cu1 0.05, Cu2 0.09, Cu3 0.07 μB.", "This is the lowest state found from 18 collinear starts. On the structure relaxed from parallel spins, rougher runs with fewer k-points give the states these energies in meV per magnetic atom, by the share of Zr2–Zr2 pairs that are opposed: parallel, 0; none at 3.18 Å, all at 3.25 Å and all at 3.35 Å (0.3 μB on only 2/3 of the Zr), +20; half at 3.18 Å, none at 3.25 Å and all at 3.35 Å (0.3 μB on only 2/3 of the Zr), +27; half at 3.18 Å, none at 3.25 Å and none at 3.35 Å (0.3 μB on only 2/3 of the Zr), +27. With each relaxed and with the full k-points, the best other state lies 17.4 meV per magnetic atom higher. The list leaves out further states, from +34 up. The atoms that count as magnetic here are 2/3 of the Zr."], "run_times": {"this_calculation": ["VASP, r²SCAN single point, 2 runs (12 atoms, light settings): 3.8 min (24 k-points, spin-polarised) and 5.6 min (135 k-points) on 4 vCPUs (AMD EPYC).", "VASP, r²SCAN single point, 21 runs (spin-polarised): from 3.1 min (12 atoms, 128 k-points, light settings) to 28 min (24 atoms, 64 k-points, light settings) on 16 vCPUs, summing to 5.1 h.", "VASP, r²SCAN single point (24 atoms, 144 k-points, spin-polarised): 27 min on 32 vCPUs (AMD EPYC).", "The learned potential PET-OMat, finite-difference Hessian to precondition DFT's relaxation, 3 runs: from 9 s (24 atoms) to 11 s (12 atoms) on 4 vCPUs (AMD EPYC), summing to 30 s.", "VASP, r²SCAN relaxation (12 atoms, 120 k-points, spin-polarised, 3 steps): 15 min on 16 vCPUs (AMD EPYC).", "VASP, r²SCAN relaxation, 2 runs (24 atoms, 60 k-points, spin-polarised, 4 steps): 25 to 44 min each on 32 vCPUs (AMD EPYC).", "VASP, r²SCAN single point with band energies (12 atoms, 288 k-points, bands at 108 k-points, spin-polarised): 18 min on 16 vCPUs (AMD EPYC).", "Together these used 142 vCPU-hours."]}}], "notes_on_the_results": {"notes": ["By their coarse meshes of k-points, the list's energies can be several meV off.", "The polarisation is averaged over about 0.1 eV, and is negative since it favours the minority spin.", "This is the lowest state found from 18 collinear starts. The list's distances and energies, per magnetic atom, are from rougher runs with fewer k-points, on the structure relaxed from parallel spins. With the two compared states relaxed and with the full k-points, the best other state lies 17.8 meV per magnetic atom higher. The list leaves out further states, from +34 up. The atoms that count as magnetic here are 2/3 of the Zr."]}}